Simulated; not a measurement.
{"formula": "Ti4Ru3Zn", "space_group": "Pmmm", "property": "relaxed structure and formation energy", "method": {"name": "r²SCAN", "program": "dft", "known_error": "On alloys and other crystals with few anions or none in our tests, it missed measured formation enthalpies by 0.05 eV per atom and volumes by 1.5% on average. Its competing phases and elements may have used any of our builds. Put on one zero, their energies agreed within 0.13 meV per atom in nine of ten, but about one magnetic run in fifty ended in another state."}, "notes": ["A learned potential took the relaxation's first steps, and DFT finished it. No distortion of lower symmetry was looked for, except any that an order of spins or orbitals brings, so the crystal may be unstable against one.", "The hull is built from a list of measured and predicted phases of these elements, in the same method. Most of those were relaxed by a learned potential and then loosely by DFT, which in a few left the potential's cell as it was.", "In our tests the cohesive energies of 22 transition metals missed by 0.4 eV per atom on average, and a compound carries its elements' errors in proportion.", "The states at the Fermi level are averaged over about 0.1 eV.", "A label such as Ti1 counts that element's sites, in the structure's order.", "The formation energy is relative to ω-Ti (lower in r²SCAN than its usual form), hcp Ru and hcp Zn.", "Our list of phases has no other structure of this formula, so none was compared."], "values": {"formation_energy_eV_per_atom": -0.664, "energy_above_hull_meV_per_atom": 31, "cohesive_energy_eV_per_atom": 5.55, "band_gap_eV": 0.0, "states_at_fermi_level_per_eV_per_atom": 0.31, "unenhanced_sommerfeld_coefficient_mJ_per_K2_per_mol_of_atoms": 0.74, "density_g_per_cm3": 7.96, "volume_Å3_per_atom": 14.6, "magnetic_order": "none", "dimensions_of_bonding": 3, "is_polar": false, "nearest_neighbours_Å": {"Ti–Ru": 2.64, "Ti–Zn": 2.67}, "neighbours": {"Ti1": "8 Ru at 2.67 Å and 6 Ti (4 at 3.05 and 2 at 3.08 Å)", "Ti2": "4 Ru at 2.66 Å, 4 Zn at 2.67 Å and 6 Ti (2 at 3.08 and 4 at 3.10 Å)", "Ti3": "6 Ru (2 at 2.64 and 4 at 2.67 Å), 2 Zn at 2.70 Å and 6 Ti (2 at 3.05, 2 at 3.08 and 2 at 3.10 Å)", "Ru1": "8 Ti (4 at 2.64 and 4 at 2.67 Å) and 6 Ru at 3.08 Å", "Ru2": "8 Ti (2 at 2.66 and 6 at 2.67 Å), 2 Zn at 3.07 Å and 4 Ru at 3.08 Å", "Zn": "8 Ti (4 at 2.67 and 4 at 2.70 Å), 4 Ru at 3.07 Å and 2 Zn at 3.08 Å"}, "lowest_mixture_of_other_formulas": [{"formula": "TiRu", "space_group": "Pm-3m", "share_of_atoms": 0.75, "formation_energy_eV_per_atom": -0.839, "structure_is_from": "the Materials Project"}, {"formula": "TiZn", "space_group": "P4/mmm", "share_of_atoms": 0.25, "formation_energy_eV_per_atom": -0.263, "structure_is_by_analogy": true}], "energy_above_that_mixture_meV_per_atom": 31}, "structure": {"cell": {"a": 3.082, "b": 4.349, "c": 8.712}, "sites": [["Ti", "1a", 0, 0, 0], ["Ti", "1c", 0, 0, 0.5], ["Ti", "2r", 0, 0.5, 0.2459], ["Ru", "1f", 0.5, 0.5, 0], ["Ru", "2s", 0.5, 0, 0.2507], ["Zn", "1h", 0.5, 0.5, 0.5]], "relaxed_in": "r²SCAN", "before_relaxation": {"source": "a calculated one from the Alexandria database", "space_group": "Pmmm", "cell": {"a": 3.094, "b": 4.377, "c": 8.77}, "sites": [["Ti", "1a", 0, 0, 0], ["Ti", "1c", 0, 0, 0.5], ["Ti", "2r", 0, 0.5, 0.2455], ["Ru", "1f", 0.5, 0.5, 0], ["Ru", "2s", 0.5, 0, 0.2506], ["Zn", "1h", 0.5, 0.5, 0.5]]}}, "notes_on_the_results": {"notes": ["No lower state came from starting with parallel spins."]}, "run_times": {"relaxation_and_ground_state": ["The learned potential PET-MAD, first guess at the structure, which DFT may not use (8 atoms): 13 s on 4 vCPUs (Intel Xeon).", "r²SCAN single point, 5 runs (8 atoms): from 5 s (270 k-points, light settings) to 10 s (704 k-points) on 4 vCPUs (AMD EPYC), summing to 38 s.", "r²SCAN relaxation, 2 runs (8 atoms): 10 s (288 k-points, 6 steps) and 13 s (704 k-points, 4 steps) on 16 vCPUs (Intel Xeon).", "r²SCAN single point with band energies (8 atoms, 378 k-points, bands at 336 k-points): 10 s on 16 vCPUs (Intel Xeon).", "Together these used 12 vCPU-minutes."]}}